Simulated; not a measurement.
{"property": "formation energy and charge levels of a defect in a 2D semiconductor or insulator", "host": "monolayer HfSe₂ (1T)", "formula": "HfSe2", "defect": "Re on a site of Hf beside an adatom of H", "symbol": "Re_Hf–H_ad", "series": ["Atoms on a site of Hf, beside an adatom of H, in monolayer HfSe₂, with what is put in changing", "Monolayers with Re on the site of a cation beside H as an adatom, with the host changing"], "method": "Plane-wave PAW DFT in our DFT code, on a free-standing monolayer that repeats only in its plane, with no symmetry and no vibrations. r²SCAN+rVV10 made 119 rough relaxations in a cell of 36 sites at one k-point, from different sites, remade bonds, random moves and net spins, and from the lowest neutral shapes among 120 relaxations in a learned potential. The search had no starts from the learned potential PET-MAD. In 3,051 other cases its starts gave a neutral form over 0.1 eV (4% of a typical gap) below the other first starts' in 1.0%, and such a form of another defect in 2.4%. That test covered only neutral states. r²SCAN+rVV10 relaxed the lowest few at each charge in the main cell of 108 sites at Γ, and HSE06, which has no dispersion here, relaxed the lowest few of those, and each charge's shape at the next. r²SCAN+rVV10 also tried HSE06's lowest. rev-vdW-DF2 relaxed only r²SCAN+rVV10's lowest, or failing that HSE06's. Each of these three functionals has its own lattice, which is held. Forces were brought under 0.025 eV/Å. The charges from −2 to +2 were tried. The screened hybrid is a single point on HSE06's structure. It is r²SCAN with a share of exact exchange that follows the sheet's calculated screening, from 8% at short range to 100% at long range. Spin–orbit coupling is only in the values that name it, which are single points with any moment along the normal. Each listed charge's lowest state in the main cell was tested by our DFT code's search for lower electronic states. A charged cell is corrected to a lone defect by our own form of the dielectric-slab correction (after Komsa and others, Phys. Rev. X 4, 031044), with r²SCAN+rVV10's static polarisabilities and the far atoms' potentials.", "lab_check_and_known_error": "This kind missed its lab check for levels, sites and ionisation energies, and passed it for the type of doping. The levels were measured by tunnelling in Mo and W dichalcogenides on substrates, while these sheets are free, and are themselves uncertain by 0.1 to 0.35 eV. With spin–orbit shifts added, HSE06's one-electron levels missed 21 measured depths by 0.30 eV on average (14% of the gap, against a mark of 10%), mostly by being shallower, and ordered 87% of clearly different pairs rightly. Its charge transition levels missed 12 by 0.29 eV (15%), the screened hybrid's by 0.27 (14%), and both ordered only 55% rightly. HSE06 had the measured type of doping in 24 of 26 cases, and the site, shape or spin in 10 of 14, some of them measured on thicker crystals, and two hosts' ionisation energies missed by 3% on average. Before doubtful measurements were set aside those were 25 of 29, 10 of 15 and, for three hosts, 6%. No formation energy was checked against a measurement. In r²SCAN+rVV10, and mostly in Mo and W dichalcogenides, a cell about twice as large moved formation energies and levels by 0.02 eV on average (under 1% of the mean energy or gap), though a shallow carrier's can move by 0.2. In that functional VASP repeated 49 formation energies to 0.02 eV on average (0.7% of their mean size), and 99 levels to under 0.01 eV (0.3% of the gap). In 59 cases from across this kind, a search with three times the starts found an HSE06 state that was over 0.1 eV lower (4% of a typical gap) at 10 of 195 charges, by up to 0.85 eV, though at none in a Mo or W dichalcogenide.", "definitions": "A defect counts as named while its guests stay near their sites and no other atom leaves its own by most of a bond. Other defects of the same atoms, such as swaps, weren't searched in full. Charge transition levels are thermodynamic, between the lowest shapes and spins found at each charge, and include the weakly screened energy of charging a sheet in vacuum. Of the band gaps, only the screened hybrid's and G₀W₀'s have that energy too, so a level just beyond another method's edge (a negative depth) can be inside a free sheet's gap. The screened hybrid's depths can be a few tenths of an eV too large, as its gap is mostly wider than G₀W₀'s and lacks spin–orbit coupling. A substrate or a dielectric would narrow the gap, and make donors and acceptors shallower. A carrier spreads over the cell if its mean weight on the outer half of the atoms is over 60% of that on all. A charge that is only such a carrier isn't counted, and a method that doesn't hold a charge has no value for its levels. A defect that is positive at mid-gap acts as a donor, and one that is negative as an acceptor, while a neutral one may still be a deep trap. There two charges are given where a level lies within 0.1 eV, and a neutral defect's spread carrier counts as given up. The screening length is 2π times the in-plane polarisability. One-electron levels are Kohn–Sham eigenvalues above that method's valence band, aligned by the far atoms with no charge correction. They're among the ten bands on either side of the last filled one, less those that spread over the cell. Without spin or spin–orbit coupling each holds two electrons. HSE06's solid reservoirs have r²SCAN+rVV10's cells, which are scaled to its own minimum unless they hold layers, chains or molecules. In a limit that is rich in one of the host's elements, the monolayer sets the other's, and no further compound is considered. A method in which the monolayer is unstable against its elements has no such limits. Heights count from the bent sheet, and nearest atoms are in Å from the defect's middle, with z along the normal. Moments are Hirshfeld's. A small v is a vacancy.", "notes": ["HSE06 suits metals poorly, so its formation energies that rest on metallic Re are less sure, though the levels don't rest on that. In HSE06, r²SCAN+rVV10 and rev-vdW-DF2 that metal has a cohesion of about 6.8, 8.0 and 8.1 eV an atom.", "At the charge +2, HSE06 didn't hold a further hole at the defect."], "host_values": {"lattice_constants_Å": {"HSE06": [3.771], "r²SCAN+rVV10": [3.755], "rev-vdW-DF2": [3.75]}, "bonds_in_HSE06_Å": {"Hf–Se": [2.68]}, "band_gap_eV": {"HSE06": 1.36, "screened hybrid": 2.06, "r²SCAN+rVV10": 0.95, "rev-vdW-DF2": 0.57, "r²SCAN+rVV10 with spin–orbit coupling": 0.78, "G₀W₀ from r²SCAN, on HSE06's structure": 2.03}, "valence_band_from_the_vacuum_eV": {"HSE06": -6.14, "screened hybrid": -6.49, "r²SCAN+rVV10": -5.9, "rev-vdW-DF2": -5.69, "r²SCAN+rVV10 with spin–orbit coupling": -5.71}, "static_screening_length_in_r²SCAN+rVV10_Å": 133.8, "formation_energy_eV_per_formula_unit": {"HSE06": -4.65, "r²SCAN+rVV10": -4.4, "rev-vdW-DF2": -3.82}}, "formation_energy_when_neutral_eV": {"from hcp Re, H₂ gas and hcp Hf": {"HSE06": 4.81, "r²SCAN+rVV10": 5.02, "rev-vdW-DF2": 4.75}, "on the two limits": "They are lower bounds, since a guest's own compounds with the host's elements may form first, which can raise them by several eV.", "Hf-rich, with Re from hcp Re and H from H₂ gas": {"HSE06": 4.81, "r²SCAN+rVV10": 5.02, "rev-vdW-DF2": 4.75}, "Se-rich, with Re from hcp Re and H from H₂ gas": {"HSE06": 0.16, "r²SCAN+rVV10": 0.61, "rev-vdW-DF2": 0.92}}, "energy_to_part_it_into_its_two_neutral_defects_eV": {"HSE06": 0.83, "r²SCAN+rVV10": 0.78, "rev-vdW-DF2": 0.76}, "charge_with_the_Fermi_level_at_mid_gap": {"HSE06": "0", "screened hybrid": "0", "r²SCAN+rVV10": "0", "rev-vdW-DF2": "0 or -1"}, "charges_stable_within_the_gap": {"HSE06": [1, 0, -1], "screened hybrid": [1, 0, -1, -2]}, "charge_transition_levels": [{"transition": "(+1/0)", "from_the_vacuum_eV": {"HSE06": -5.81, "screened hybrid": -5.86, "r²SCAN+rVV10": -5.88, "rev-vdW-DF2": -5.97, "r²SCAN+rVV10 with spin–orbit coupling": -5.85}, "above_the_valence_band_eV": {"HSE06": 0.33, "screened hybrid": 0.63, "r²SCAN+rVV10": 0.02, "rev-vdW-DF2": -0.28, "r²SCAN+rVV10 with spin–orbit coupling": -0.13}, "below_the_conduction_band_eV": {"HSE06": 1.03, "screened hybrid": 1.42, "r²SCAN+rVV10": 0.94, "rev-vdW-DF2": 0.85, "r²SCAN+rVV10 with spin–orbit coupling": 0.92}}, {"transition": "(0/-1)", "from_the_vacuum_eV": {"HSE06": -5.13, "screened hybrid": -5.14, "r²SCAN+rVV10": -5.16, "rev-vdW-DF2": -5.37, "r²SCAN+rVV10 with spin–orbit coupling": -5.17}, "above_the_valence_band_eV": {"HSE06": 1.01, "screened hybrid": 1.35, "r²SCAN+rVV10": 0.74, "rev-vdW-DF2": 0.33, "r²SCAN+rVV10 with spin–orbit coupling": 0.55}, "below_the_conduction_band_eV": {"HSE06": 0.36, "screened hybrid": 0.71, "r²SCAN+rVV10": 0.21, "rev-vdW-DF2": 0.24, "r²SCAN+rVV10 with spin–orbit coupling": 0.24}}, {"transition": "(-1/-2)", "from_the_vacuum_eV": {"HSE06": -4.73, "screened hybrid": -4.77, "r²SCAN+rVV10": -4.82, "rev-vdW-DF2": -5.05, "r²SCAN+rVV10 with spin–orbit coupling": -4.8}, "above_the_valence_band_eV": {"HSE06": 1.41, "screened hybrid": 1.73, "r²SCAN+rVV10": 1.08, "rev-vdW-DF2": 0.64, "r²SCAN+rVV10 with spin–orbit coupling": 0.91}, "below_the_conduction_band_eV": {"HSE06": -0.04, "screened hybrid": 0.33, "r²SCAN+rVV10": -0.13, "rev-vdW-DF2": -0.07, "r²SCAN+rVV10 with spin–orbit coupling": -0.13}}], "agreement_of_the_methods": "HSE06, r²SCAN+rVV10 and rev-vdW-DF2 agree on the sign of the formation energy from the elements, and span 0.27 eV, or 5% of the largest. HSE06, screened hybrid, r²SCAN+rVV10 and rev-vdW-DF2 agree on its charge at mid-gap, though a level lies close to there. From the vacuum, the 4 functionals' (+1/0) levels span 0.16 eV, or 12% of HSE06's gap. From the vacuum, the 4 functionals' (0/-1) levels span 0.24 eV, or 18% of HSE06's gap. From the vacuum, the 4 functionals' (-1/-2) levels span 0.32 eV, or 23% of HSE06's gap.", "states": [{"charge": 1, "method": "HSE06", "net_spin_μB": 3, "structure": "One Re lies 0.19 Å sideways from a site of Hf, with 6 Se at 2.51, 2.55 (×2) and 2.59 (×3) Å and 4 Hf at 3.61 (×2) and 3.75 (×2) Å. One H lies 1.24 Å beyond the sheet's outer plane of atoms, in line with a site of Se along the normal, with 1 Se at 1.47 Å. The Re and the H are 3.49 Å apart.", "largest_moments_μB": ["Re 2.20", "Se 0.13", "Se 0.09", "Se 0.09", "Se 0.07", "Se 0.07"], "Bader_charges_e": ["Re +1.08", "H -0.00"], "one_electron_levels_in_the_gap_eV": {"HSE06": ["1.19: down, empty, 41% on Hf, 37% on Se, 22% on Re", "1.29 (×2): down, empty, 48% on Hf, 37% on Se, 16% on Re"], "r²SCAN+rVV10 with spin–orbit coupling": ["0.53: empty", "0.63: empty", "0.68: empty"]}, "charge_correction_eV": 0.47, "nearest_atoms": ["Re 0.91 0.52 -0.03", "H -0.91 -0.52 2.76", "Se -1.03 -0.60 1.30", "Se 2.62 1.51 -1.57", "Se 0.74 -1.61 -1.49", "Se -1.02 1.44 -1.50", "Se 2.57 -0.61 1.54", "Se 0.76 2.53 1.54", "Hf 2.63 3.69 0.02", "Hf 4.51 0.43 0.01", "Hf -1.12 3.67 -0.03", "Hf 2.62 -2.81 -0.03", "Hf -3.18 0.53 -0.13", "Hf -1.13 -3.02 -0.13", "Se -3.03 2.59 1.52", "Se 0.73 -3.92 1.52"], "next_states_found": [{"higher_by_eV": {"HSE06": 0.21}, "net_spin_μB": 3, "structure": "One Re lies 0.13 Å sideways from a site of Hf, with 6 Se at 2.54, 2.56 (×2), 2.58 (×2) and 2.62 Å and 4 Hf at 3.66 (×2), 3.72 and 3.76 Å. One H lies 0.28 Å beyond the sheet's outer plane of atoms, with 1 Se at 1.49 Å and 1 Hf at 2.43 Å. Of the host's atoms, these have drawn apart: Hf–Se from 2.68 to 3.32 Å. The Re and the H are 3.31 Å apart."}]}, {"charge": 0, "method": "HSE06", "net_spin_μB": 2, "structure": "One Re lies 0.26 Å along the normal from a site of Hf, with 1 H at 1.61 Å, 6 Se at 2.61 (×3) and 2.63 (×3) Å and 6 Hf at 3.75 Å. One H lies 1.87 Å along the normal from a site of Hf, with 1 Re at 1.61 Å. The Re and the H are 1.61 Å apart.", "largest_moments_μB": ["Re 1.57"], "Bader_charges_e": ["Re +1.02", "H -0.06"], "one_electron_levels_in_the_gap_eV": {"HSE06": ["1.24 (×2): down, empty, 40% on Hf, 34% on Se, 24% on Re"], "r²SCAN+rVV10 with spin–orbit coupling": ["0.51: empty", "0.62: empty"]}, "nearest_atoms": ["Re 0.00 0.00 0.35", "H 0.00 0.00 1.96", "Se -1.94 -1.12 1.68", "Se 0.01 2.24 1.68", "Se 1.95 -1.12 1.68", "Se 0.01 -2.00 -1.36", "Se 1.74 1.00 -1.36", "Se -1.72 1.00 -1.36", "Hf -1.87 3.23 0.06", "Hf 1.88 3.24 0.06", "Hf 1.87 -3.25 0.06", "Hf 3.75 0.00 0.06", "Hf -1.86 -3.24 0.05", "Hf -3.74 0.00 0.05"], "next_states_found": [{"higher_by_eV": {"HSE06": 0.31}, "net_spin_μB": 2, "structure": "One Re lies 0.07 Å along the normal and 0.27 Å sideways from a site of Hf, with 6 Se at 2.56 (×4) and 2.63 (×2) Å and 4 Hf at 3.39, 3.41 and 3.71 (×2) Å. One H lies 1.23 Å beyond the sheet's outer plane of atoms, in line with a site of Se along the normal, with 1 Se at 1.47 Å. The Re and the H are 3.50 Å apart."}]}, {"charge": -1, "method": "HSE06", "net_spin_μB": 1, "structure": "One Re lies 0.20 Å along the normal from a site of Hf, with 1 H at 1.61 Å, 6 Se at 2.64 (×4) and 2.67 (×2) Å and 6 Hf at 3.61 (×2), 3.69 (×2) and 3.71 (×2) Å. One H lies 1.81 Å along the normal and 0.11 Å sideways from a site of Hf, with 1 Re at 1.61 Å. The Re and the H are 1.61 Å apart.", "largest_moments_μB": ["Re 0.83"], "Bader_charges_e": ["Re +0.83", "H -0.08"], "one_electron_levels_in_the_gap_eV": {"HSE06": ["0.01: up, filled, 54% on Se, 32% on Re, 12% on Hf", "0.31: down, filled, 45% on Re, 35% on Se, 16% on Hf", "1.28: down, empty, 46% on Hf, 35% on Se, 17% on Re"], "r²SCAN+rVV10 with spin–orbit coupling": ["0.19: filled", "0.59: empty"]}, "charge_correction_eV": 0.42, "nearest_atoms": ["Re -0.03 0.02 0.27", "H 0.03 -0.02 1.88", "Se 1.91 -1.10 1.72", "Se -1.99 -1.07 1.67", "Se -0.06 2.26 1.67", "Se -1.79 1.04 -1.45", "Se 1.68 1.06 -1.44", "Se -0.07 -1.99 -1.44", "Hf 1.74 -3.12 0.08", "Hf 3.57 0.06 0.06", "Hf -1.88 3.20 0.02", "Hf -3.72 0.03 0.02", "Hf 1.79 3.25 0.05", "Hf -1.92 -3.17 0.06"]}, {"charge": -2, "method": "HSE06", "net_spin_μB": 0, "structure": "One Re lies 0.15 Å along the normal from a site of Hf, with 1 H at 1.62 Å, 6 Se at 2.66 (×3) and 2.69 (×3) Å and 6 Hf at 3.58 (×4) and 3.60 (×2) Å. One H lies 1.77 Å along the normal from a site of Hf, with 1 Re at 1.62 Å. The Re and the H are 1.62 Å apart.", "Bader_charges_e": ["Re +0.66", "H -0.10"], "one_electron_levels_in_the_gap_eV": {"HSE06": ["0.33 (×2): filled, 45% on Re, 34% on Se, 18% on Hf"], "r²SCAN+rVV10 with spin–orbit coupling": ["0.08 (×2): filled", "0.24 (×2): filled"]}, "charge_correction_eV": 1.74, "nearest_atoms": ["Re 0.00 0.00 0.22", "H 0.00 0.00 1.84", "Se 1.94 -1.11 1.72", "Se -1.94 -1.11 1.72", "Se 0.00 2.24 1.71", "Se -1.76 1.03 -1.50", "Se 1.76 1.03 -1.50", "Se 0.00 -2.02 -1.51", "Hf 1.79 -3.09 0.05", "Hf -1.79 -3.09 0.05", "Hf 3.58 0.01 0.05", "Hf -3.58 0.01 0.05", "Hf -1.80 3.12 0.05", "Hf 1.80 3.12 0.05"]}], "lowest_neutral_shapes_of_the_search": [{"method": "r²SCAN+rVV10, roughly, in the small cell", "above_the_lowest_eV": 0.0, "net_spin_μB": 2, "structure": "One Re lies 0.23 Å along the normal from a site of Hf, with 1 H at 1.61 Å, 6 Se at 2.61 (×3) and 2.63 (×3) Å and 6 Hf at 3.74 Å. One H lies 1.85 Å along the normal from a site of Hf, with 1 Re at 1.61 Å. The Re and the H are 1.61 Å apart."}, {"method": "r²SCAN+rVV10, roughly, in the small cell", "above_the_lowest_eV": 0.4, "net_spin_μB": 2, "structure": "One Re lies 0.05 Å along the normal and 0.35 Å sideways from a site of Hf, with 6 Se at 2.55 (×3), 2.59 (×2) and 2.68 Å and 4 Hf at 3.21, 3.50, 3.61 and 3.81 Å. One H lies 1.23 Å beyond the sheet's outer plane of atoms, in line with a site of Se along the normal, with 1 Se at 1.47 Å. The Re and the H are 3.55 Å apart."}, {"method": "r²SCAN+rVV10, roughly, in the small cell", "above_the_lowest_eV": 0.66, "net_spin_μB": 2, "structure": "One Re lies 0.05 Å along the normal and 0.32 Å sideways from a site of Hf, with 6 Se at 2.57 (×3), 2.60, 2.62 and 2.66 Å and 4 Hf at 3.24, 3.55, 3.60 and 3.82 Å. One H lies 0.17 Å beyond the sheet's outer plane of atoms, with 1 Se at 1.51 Å and 1 Hf at 2.31 Å. Of the host's atoms, these have drawn apart: Hf–Se from 2.67 to 3.25 Å. The Re and the H are 3.34 Å apart."}, {"method": "r²SCAN+rVV10, roughly, in the small cell", "above_the_lowest_eV": 0.94, "net_spin_μB": 0, "structure": "One Re lies 0.44 Å sideways from a site of Hf, with 6 Se at 2.45, 2.54, 2.56, 2.58, 2.64 and 2.72 Å and 4 Hf at 3.10, 3.32, 3.62 and 3.90 Å. One H lies 1.18 Å beyond the sheet's outer plane of atoms, leaning from its nearest atom, with 1 Se at 1.47 Å. The Re and the H are 3.59 Å apart."}], "run_times": ["r²SCAN+rVV10 single point in our DFT code (36 atoms): 17 s on 4 vCPUs (AMD EPYC).", "r²SCAN+rVV10 rough relaxations of the search, up to eight in turn, in our DFT code, 20 runs (37 atoms): 151 to 1,724 s each on 4 vCPUs (AMD EPYC 9755).", "relaxations with a learned potential, and not DFT (37 atoms): 9 s on one shared H100.", "r²SCAN+rVV10 single point in our DFT code, 6 runs (108 to 109 atoms): 94 to 502 s each on 16 vCPUs (AMD EPYC, AMD EPYC 9755, Intel Xeon 6975P-C).", "r²SCAN+rVV10 relaxation in our DFT code, 7 runs (109 atoms): 520 to 866 s each on 16 vCPUs (AMD EPYC 9755).", "r²SCAN+rVV10 relaxation in our DFT code, in which at least one calculation stopped for want of memory, 5 runs (109 atoms): 461 to 779 s each on 16 vCPUs (AMD EPYC 9755).", "r²SCAN+rVV10 relaxation in our DFT code, 5 runs (109 atoms): 17 to 30 s each on one H100.", "HSE06 single point in our DFT code (108 atoms): 19 s on one H100.", "HSE06 relaxation in our DFT code, 13 runs (109 atoms): 22 to 65 s each on one H100.", "HSE06 search for a lower electronic state in our DFT code, 4 runs (109 atoms): 65 to 133 s each on one H100.", "r²SCAN+rVV10 search for a lower electronic state in our DFT code, 3 runs (109 atoms): 923 to 1,360 s each on 16 vCPUs (AMD EPYC 9755).", "screened hybrid single point in our DFT code (108 atoms): 45 s on one H200.", "screened hybrid single point with a search for a lower electronic state in our DFT code, 4 runs (109 atoms): 101 to 290 s each on one H100.", "rev-vdW-DF2 single point in our DFT code (108 atoms): 130 s on 16 vCPUs (AMD EPYC).", "rev-vdW-DF2 relaxation with a search for a lower electronic state in our DFT code, 4 runs (109 atoms): 294 to 881 s each on 16 vCPUs (AMD EPYC 9755).", "r²SCAN+rVV10 spin–orbit single point in our DFT code (108 atoms): 25 s on one H200.", "r²SCAN+rVV10 spin–orbit single point with a search for a lower electronic state in our DFT code, 4 runs (109 atoms): 32 to 74 s each on one H100.", "r²SCAN+rVV10 search for a lower electronic state in our DFT code, in which at least one calculation stopped for want of memory (109 atoms): 637 s on 16 vCPUs (AMD EPYC 9755).", "r²SCAN+rVV10 search for a lower electronic state in our DFT code (109 atoms): 32 s on one H100."]}